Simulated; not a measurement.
{"conductor": "TiSi (FeB type)", "space_group": "Pnma (62)", "shape": "a free-standing (100) film with both faces ending in Ti that, as cut, lies 0.86 Å above the next layer, of Si", "atoms_in_the_bare_cut's_repeat": "Ti18Si18", "nominal_thickness_nm_at_r²SCAN's_lattice": 2.93, "series": ["The (100) films of TiSi (FeB type) with both faces ending in Ti that, as cut, lies 0.86 Å above the next layer, of Si", "Conductors' bare films of about 3 nm in thickness"], "about": "The ballistic conductance counts the channels that are open along the current, with the atoms at rest. It's the most that this perfect periodic structure could pass, with ideal contacts, and isn't a resistivity: a real line conducts far less once it's longer than a mean free path, and roughness can scatter its surface's states most.", "method": "Plane-wave PAW DFT in VASP, in r²SCAN, PBEsol and RPBE, at 450 eV, with the datasets Si and Ti_pv, about 15 Å of vacuum and no dipole correction. The structure is r²SCAN's, and in PBEsol and RPBE it's scaled evenly to that method's own bulk volume, without being relaxed again. The self-consistent run, which gives the work function, has a Gaussian smearing of 0.06 eV, and k-points that span 60 Å or more. In its fixed potential we took the bands and their slopes at 117 k-points in r²SCAN. Our own script then continued each level linearly across its cell of that mesh, found the chemical potential at 300 K, and averaged the number of open channels over the electrons' energies. The bulk's values are calculated likewise, along the same direction. The nominal thickness is that of a layer that holds the conductor's atoms at the bulk's mean volume for an atom. The excess energy is at 0 K, over as much of the bulk crystal as its atoms make. 1 fΩ m² is 10⁻¹⁵ Ω m², and one quantum is 77.5 µS.", "structure_found_by": "It's a flat cut through the crystal. It keeps r²SCAN's bulk lattice along its plane, in the shortest repeat. PBEsol relaxed all its atoms, both as cut and from a shaken start with no symmetry. The shaken one ended no lower, to within 10 meV, so r²SCAN then relaxed the other. Longer repeats and other packings weren't searched, so it needn't be the lowest form, and a real film might reconstruct or break up. r²SCAN's relaxation has 0.1 eV of smearing, and k-points that span 40 Å or more. With those it also tried a start with parallel moments and one with mixed signs. No moment of 0.1 μB stayed that lowers the cell by 3 meV, so the final runs start with no spin.", "tests": "Our sums gave free electrons' exact conductance within 1% in one, two and three dimensions, but they can miscount at a node or a small gap, usually upwards, unless the mesh there is very fine. Several metals' bulk conductances are within about 1% of those that a second code, our DFT code, gave by another method, and CoSi's and CuAl2's within 3%. A finer mesh moved most tested bulks' by at most about 1%. In seven films, of Cu, Ru, Mo, NiAl, MoP, CoSi and NbAs, a cutoff of 600 eV, 5 Å more vacuum, denser k-points or a finer mesh for the bands moved r²SCAN's conductance by at most 1.1%, its excess energy by 0.4% and its work function by 0.03 eV (0.7%). ", "lab_check": "The conductance hasn't been checked against measurements. The work functions missed our check, on 24 clean faces of ten elements, in films of 1.5 nm or more, against Derry, Kern and Worth's recommended values (as arXiv:1902.07811 quotes them). On average r²SCAN's were 0.28 eV (5.9%) off, PBEsol's 0.20 eV (4.2%) and RPBE's 0.41 eV (8.7%), mostly too low, where our mark was 5%. Their changes between faces were 38 to 43% off, against a mark of 35%, though about 89% had the right sign.", "results": {"r²SCAN": {"ballistic_conductance_along": {"[010]": {"in_quanta_of_2e2_over_h_per_nm_of_width": 7.71, "per_area_of_the_cross_section_per_fOhm_m2": 0.204, "the_bulk's_per_fOhm_m2": 0.251, "over_the_bulk's": 0.811, "quanta_with_the_chemical_potential_shifted_by_eV": {"-0.2": 12.2, "-0.1": 9.45, "+0.1": 8.25, "+0.2": 9.42}, "conductivity_over_the_bulk's_if_all_states_had_one_lifetime": 0.544}, "[001]": {"in_quanta_of_2e2_over_h_per_nm_of_width": 7.26, "per_area_of_the_cross_section_per_fOhm_m2": 0.192, "the_bulk's_per_fOhm_m2": 0.232, "over_the_bulk's": 0.828, "quanta_with_the_chemical_potential_shifted_by_eV": {"-0.2": 9.93, "-0.1": 7.1, "+0.1": 9.83, "+0.2": 11.4}, "conductivity_over_the_bulk's_if_all_states_had_one_lifetime": 0.52}}, "density_of_states_at_the_chemical_potential_per_eV_and_atom_of_the_conductor": 0.314, "the_bulk's_density_of_states": 0.239, "work_function_eV": 2.87, "excess_energy_eV_per_atom": 0.156, "excess_energy_per_nominal_surface_J_m2": 2.48}, "PBEsol": {"lengths_scaled_by": 0.9945, "ballistic_conductance_along": {"[010]": {"in_quanta_of_2e2_over_h_per_nm_of_width": 7.79, "per_area_of_the_cross_section_per_fOhm_m2": 0.207, "the_bulk's_per_fOhm_m2": 0.263, "over_the_bulk's": 0.788, "quanta_with_the_chemical_potential_shifted_by_eV": {"-0.2": 11.3, "-0.1": 9.29, "+0.1": 8.22, "+0.2": 9.89}, "conductivity_over_the_bulk's_if_all_states_had_one_lifetime": 0.511}, "[001]": {"in_quanta_of_2e2_over_h_per_nm_of_width": 7.26, "per_area_of_the_cross_section_per_fOhm_m2": 0.193, "the_bulk's_per_fOhm_m2": 0.245, "over_the_bulk's": 0.786, "quanta_with_the_chemical_potential_shifted_by_eV": {"-0.2": 9.87, "-0.1": 7.25, "+0.1": 10.6, "+0.2": 12.0}, "conductivity_over_the_bulk's_if_all_states_had_one_lifetime": 0.499}}, "density_of_states_at_the_chemical_potential_per_eV_and_atom_of_the_conductor": 0.353, "the_bulk's_density_of_states": 0.261, "work_function_eV": 2.99, "excess_energy_eV_per_atom": 0.163, "excess_energy_per_nominal_surface_J_m2": 2.62}, "RPBE": {"lengths_scaled_by": 1.0103, "ballistic_conductance_along": {"[010]": {"in_quanta_of_2e2_over_h_per_nm_of_width": 7.82, "per_area_of_the_cross_section_per_fOhm_m2": 0.205, "the_bulk's_per_fOhm_m2": 0.252, "over_the_bulk's": 0.811, "quanta_with_the_chemical_potential_shifted_by_eV": {"-0.2": 11.9, "-0.1": 9.69, "+0.1": 8.29, "+0.2": 10.0}, "conductivity_over_the_bulk's_if_all_states_had_one_lifetime": 0.543}, "[001]": {"in_quanta_of_2e2_over_h_per_nm_of_width": 7.38, "per_area_of_the_cross_section_per_fOhm_m2": 0.193, "the_bulk's_per_fOhm_m2": 0.235, "over_the_bulk's": 0.823, "quanta_with_the_chemical_potential_shifted_by_eV": {"-0.2": 10.1, "-0.1": 7.43, "+0.1": 10.1, "+0.2": 11.9}, "conductivity_over_the_bulk's_if_all_states_had_one_lifetime": 0.511}}, "density_of_states_at_the_chemical_potential_per_eV_and_atom_of_the_conductor": 0.363, "the_bulk's_density_of_states": 0.273, "work_function_eV": 2.8, "excess_energy_eV_per_atom": 0.137, "excess_energy_per_nominal_surface_J_m2": 2.14}}, "agreement_on_the_conductance_per_area": {"[010]": {"range_across_methods_as_percent_of_their_mean": 2, "it_is": "below the bulk's in every method"}, "[001]": {"range_across_methods_as_percent_of_their_mean": 1, "it_is": "below the bulk's in every method"}}, "inside_the_film": {"about": "In r²SCAN. The shares of the conductance along [010] weigh each state by its projections on the atoms' spheres, which favour d orbitals.", "layers": 36, "spacings_of_the_top_layers_in_the_bulk_and_here_A": [[0.859, 0.324], [0.573, 0.77], [0.859, 0.845]], "percent_of_the_conductance_by_layer_from_the_top": [["Ti", 9.0], ["Si", 0.5], ["Si", 0.4], ["Ti", 5.4], ["Ti", 4.9], ["Si", 0.3], ["Si", 0.3], ["Ti", 4.9], ["Ti", 4.9], ["Si", 0.3], ["Si", 0.3], ["Ti", 4.5], ["Ti", 4.7], ["Si", 0.3], ["Si", 0.3], ["Ti", 4.3], ["Ti", 4.6], ["Si", 0.3], ["Si", 0.3], ["Ti", 4.6], ["Ti", 4.3], ["Si", 0.3], ["Si", 0.3], ["Ti", 4.7], ["Ti", 4.5], ["Si", 0.3], ["Si", 0.3], ["Ti", 4.9], ["Ti", 4.9], ["Si", 0.3], ["Si", 0.3], ["Ti", 4.9], ["Ti", 5.4], ["Si", 0.4], ["Si", 0.5], ["Ti", 9.0]], "surface_states": {"about": "States with over three quarters of their weight within 5 Å of the outermost atoms. We haven't tested which of them are topological.", "percent_of_the_conductance": 2, "percent_of_the_atoms_that_lie_there": 39}}, "structure_in_r²SCAN": {"repeat_A": [[3.633, 0.0, 0.0], [0.0, 4.9922, 0.0]], "currents'_directions": {"[010]": [1.0, 0.0, 0.0], "[001]": [0.0, 1.0, 0.0]}, "atoms_A": [["Ti", 2.725, 3.061, 7.856], ["Si", 2.725, 5.621, 8.18], ["Si", 0.908, 4.319, 8.95], ["Ti", 0.908, 1.886, 9.795], ["Ti", 2.725, 4.347, 10.764], ["Si", 2.725, 6.775, 11.615], ["Si", 0.908, 3.215, 12.195], ["Ti", 0.908, 5.631, 13.052], ["Ti", 2.725, 3.142, 14.021], ["Si", 2.725, 5.717, 14.871], ["Si", 0.908, 4.275, 15.446], ["Ti", 0.908, 1.858, 16.299], ["Ti", 2.725, 4.355, 17.266], ["Si", 2.725, 6.769, 18.119], ["Si", 0.908, 3.22, 18.692], ["Ti", 0.908, 5.635, 19.544], ["Ti", 2.725, 3.137, 20.511], ["Si", 2.725, 5.714, 21.364], ["Si", 0.908, 4.271, 21.936], ["Ti", 0.908, 1.856, 22.789], ["Ti", 2.725, 4.349, 23.756], ["Si", 2.725, 6.765, 24.608], ["Si", 0.908, 3.215, 25.181], ["Ti", 0.908, 5.629, 26.034], ["Ti", 2.725, 3.134, 27.001], ["Si", 2.725, 5.71, 27.854], ["Si", 0.908, 4.268, 28.429], ["Ti", 0.908, 1.85, 29.279], ["Ti", 2.725, 4.353, 30.248], ["Si", 2.725, 6.769, 31.105], ["Si", 0.908, 3.209, 31.685], ["Ti", 0.908, 5.637, 32.536], ["Ti", 2.725, 3.106, 33.505], ["Si", 2.725, 5.666, 34.35], ["Si", 0.908, 4.363, 35.12], ["Ti", 0.908, 1.931, 35.444]]}, "run_times": ["r²SCAN relaxation of a bulk crystal, in VASP, 2 runs (8 atoms): 117 to 236 s each on 16 vCPUs (AMD EPYC).", "r²SCAN bands of a bulk crystal, in VASP (8 atoms): 3,842 s on 32 vCPUs (AMD EPYC).", "PBEsol relaxation of a bulk crystal, in VASP, 2 runs (8 atoms): 34 to 178 s each on 16 vCPUs (Intel Xeon).", "PBEsol bands of a bulk crystal, in VASP (8 atoms): 1,099 s on 32 vCPUs (AMD EPYC).", "RPBE relaxation of a bulk crystal, in VASP, 2 runs (8 atoms): 49 to 155 s each on 16 vCPUs (AMD EPYC, Intel Xeon).", "RPBE bands of a bulk crystal, in VASP (8 atoms): 1,544 s on 32 vCPUs (AMD EPYC).", "PBEsol relaxation of a film, in VASP, 2 runs (36 atoms): 2,175 to 4,938 s each on 32 vCPUs (AMD EPYC).", "r²SCAN relaxation of a film, in VASP (36 atoms): 6,443 s on 32 vCPUs (AMD EPYC).", "r²SCAN single point of a film, in VASP, 2 runs (36 atoms): 4,798 to 5,841 s each on 32 vCPUs (AMD EPYC, Intel Xeon).", "r²SCAN bands of a film, in VASP (36 atoms): 11,009 s on 32 vCPUs (AMD EPYC).", "r²SCAN single point of a bulk crystal, in VASP (8 atoms): 477 s on 16 vCPUs (Intel Xeon).", "PBEsol bands of a film, in VASP (36 atoms): 3,385 s on 32 vCPUs (AMD EPYC).", "PBEsol single point of a bulk crystal, in VASP (8 atoms): 297 s on 16 vCPUs (AMD EPYC).", "RPBE bands of a film, in VASP (36 atoms): 2,796 s on 32 vCPUs (Intel Xeon).", "RPBE single point of a bulk crystal, in VASP (8 atoms): 229 s on 16 vCPUs (AMD EPYC)."]}